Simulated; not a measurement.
{"formula": "C6H2KN3O7", "space_group": "P2_1/m", "property": "band gap", "method": {"name": "HSE06, without phonons or spin–orbit coupling, but for the values that name the coupling", "program": "dft", "known_error": "In our tests on 150 semiconductors to which it gave 1 to 4 eV, HSE06 missed the measured gap by 0.3 eV on average, and was up to about 1 eV too narrow in ionic ones."}, "notes": ["Coordinates of k are in the reciprocal axes of the conventional cell."], "values": {"band_gap_eV": 2.66, "gap_type": "direct", "valence_top_at": "zone-boundary point k = (0.5, 0, −0.5)", "conduction_bottom_at": "zone-boundary point k = (0.5, 0, −0.5)", "least_direct_gap_eV": 2.66, "band_gap_with_spin_orbit_eV": 2.66}, "structure": {"cell": {"a": 4.271, "b": 10.503, "c": 9.555, "beta": 100.42}, "sites": [["K", "2e", 0.0406, 0.25, 0.3589], ["C", "2e", 0.2482, 0.25, 0.9032], ["C", "2e", 0.5651, 0.25, 0.6635], ["C", "4f", 0.3314, 0.1342, 0.8488], ["C", "4f", 0.4911, 0.1342, 0.7365], ["O", "2e", 0.661, 0.25, 0.5491], ["O", "4f", 0.0049, 0.1468, 0.0662], ["O", "4f", 0.2099, 0.5073, 0.3854], ["O", "4f", 0.4549, 0.5841, 0.7266], ["N", "2e", 0.0769, 0.25, 0.0187], ["N", "4f", 0.4177, 0.512, 0.3117], ["H", "4f", 0.2728, 0.0452, 0.895]], "relaxed_in": "r²SCAN+rVV10", "starting_structure": "a measured one from the Crystallography Open Database"}, "ground_state": {"method": "r²SCAN+rVV10", "program": "dft", "energy_above_hull_meV_per_atom": 652, "band_gap_eV": 1.96, "magnetic_order": "none"}, "notes_on_the_results": {"notes": ["The conduction bands are as low at a point near k = (0.5, 0.33, −0.49), to within 0.01 eV.", "Spin–orbit coupling doesn't change the gap in r²SCAN on this structure, and so is taken not to change HSE06's.", "The remaining notes are on the crystal's structure and ground state.", "Its volume ends 7% smaller and its cell's c ends 7% shorter than in the measured structure from which it began."]}, "run_times": {"this_property": ["HSE06 single point with band energies (38 atoms, 24 k-points, bands at 6 k-points): 45 s on 16 vCPUs (AMD EPYC).", "r²SCAN single point (38 atoms, 24 k-points): 14 s on 4 vCPUs (AMD EPYC).", "r²SCAN single point (38 atoms, 96 k-points): 13 s on 16 vCPUs (AMD EPYC).", "r²SCAN single point with band energies, 3 runs (38 atoms, 24 k-points): from 9 s (bands at 15 k-points) to 20 s (bands at 87 k-points) on 16 vCPUs (AMD EPYC), summing to 41 s.", "r²SCAN+SOC single point with band energies (38 atoms, 24 k-points, with a search for the band edges over many further k-points): 23 s on 16 vCPUs (AMD EPYC).", "Together these used 33 vCPU-minutes.", "Of these, the runs added for a study of the band edges with spin–orbit coupling (methods run: r²SCAN, r²SCAN+SOC) used 21 vCPU-minutes.", "A calculation may also rest on runs that weren't added for it."]}}